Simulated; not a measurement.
{"material": "amorphous In₁₈Te₇₀Se₁₂", "nominal_atomic_percent": {"In": 18.0, "Se": 12.0, "Te": 70.0}, "how_its_cells_were_made": "A learned potential (a NEP) cooled 6 melts of about 100 atoms (starting temperature 1200 K) at 0.7 K/ps, under 0.3 GPa, and another, PET-MAD, annealed them. VASP, in r²SCAN+rVV10 without spin, then relaxed each glass's atoms and volume at 0 K. The melts were cooled under a load, which was chosen to bring six trial glasses near their measured densities. So fast a quench leaves more disorder than a real glass has, and the composition may really crystallise or unmix.", "cell": "Number 3 of 6. One cell's values scatter about the glass's.", "atoms_in_the_cell": {"In": 18, "Se": 12, "Te": 70}, "structure": {"method": "A learned potential's quench, last relaxed in r²SCAN+rVV10 by our DFT code.", "cubic_cell_side_angstrom": 15.209, "positions_angstrom": {"In": [[10.86, 1.15, 0.47], [7.04, 14.96, 2.15], [10.03, 2.68, 9.36], [9.3, 3.01, 3.99], [13.36, 5.47, 9.95], [11.37, 9.39, 14.81], [0.08, 13.75, 8.73], [10.42, 5.79, 7.88], [4.19, 13.53, 4.53], [7.15, 12.83, 6.19], [14.88, 2.94, 0.2], [9.48, 10.73, 2.71], [2.56, 2.02, 9.18], [0.2, 8.47, 6.3], [10.78, 8.57, 10.59], [13.67, 9.43, 2.54], [6.12, 5.15, 8.57], [4.26, 12.81, 9.17]], "Se": [[6.41, 14.95, 4.75], [0.45, 0.43, 0.0], [4.41, 0.12, 8.33], [6.5, 3.11, 4.3], [12.44, 7.5, 1.14], [1.5, 14.16, 6.57], [11.83, 11.26, 1.67], [4.59, 11.95, 6.67], [12.26, 7.53, 8.68], [12.11, 14.32, 14.68], [12.18, 3.79, 8.25], [9.56, 0.39, 2.66]], "Te": [[2.16, 9.51, 4.47], [10.41, 13.79, 5.09], [13.52, 11.76, 5.58], [1.21, 6.03, 7.13], [2.52, 0.41, 11.82], [6.22, 2.82, 6.85], [8.63, 5.07, 9.99], [6.24, 1.23, 9.76], [7.98, 14.04, 8.71], [6.71, 12.11, 10.24], [8.5, 9.04, 9.08], [2.84, 2.8, 6.43], [9.18, 8.06, 1.63], [1.59, 3.58, 2.19], [6.08, 7.46, 6.94], [4.73, 7.45, 10.82], [8.6, 4.27, 1.41], [2.94, 12.57, 0.54], [11.77, 0.77, 6.23], [5.54, 14.55, 13.2], [0.12, 2.87, 6.14], [12.23, 3.55, 0.9], [8.27, 14.15, 13.76], [7.21, 12.09, 1.49], [12.8, 8.5, 5.09], [4.23, 15.13, 0.9], [2.39, 15.02, 3.09], [6.75, 2.35, 0.64], [1.89, 12.67, 10.79], [14.99, 0.23, 5.22], [12.42, 5.7, 4.57], [6.4, 8.29, 1.8], [0.53, 5.68, 3.62], [6.23, 5.6, 3.22], [4.59, 3.63, 10.51], [2.28, 9.79, 14.47], [14.94, 10.72, 7.89], [14.93, 1.51, 9.27], [5.47, 8.27, 14.38], [12.66, 5.23, 12.64], [1.14, 7.82, 1.83], [9.7, 5.96, 5.2], [14.73, 6.72, 14.98], [9.08, 1.72, 6.83], [12.5, 10.92, 10.93], [5.31, 11.21, 3.3], [9.2, 10.73, 13.47], [10.44, 12.64, 11.9], [5.94, 5.66, 13.67], [4.46, 11.94, 13.46], [4.28, 6.52, 5.05], [13.72, 9.5, 13.06], [7.07, 8.83, 11.49], [12.19, 2.37, 3.85], [14.97, 0.61, 12.0], [0.41, 11.41, 3.47], [1.44, 9.8, 10.31], [12.44, 13.9, 9.05], [13.88, 14.41, 1.3], [8.84, 10.63, 5.49], [3.78, 4.68, 0.07], [10.44, 7.01, 12.88], [10.92, 1.09, 11.46], [8.95, 1.71, 13.45], [3.69, 9.06, 8.8], [11.07, 12.12, 7.33], [0.11, 11.49, 14.4], [1.99, 5.93, 13.52], [0.88, 5.94, 9.85], [0.5, 3.58, 12.75]]}}, "density": {"method": "The volume that VASP's r²SCAN+rVV10 gave after the learned potential's quench.", "known_error": "It was about 4% under the measured density in 32 chalcogenide glasses and films.", "g_per_cm3": 5.64}, "thermal_conductivity": {"method": "Calculated by the harmonic theory of Allen and Feldman, in r²SCAN+rVV10 without spin, by our plane-wave PAW DFT code. That relaxed the cell's atoms again at its volume, to 0.003 eV/Å, and found its force constants by perturbation theory, at 300 eV and Γ. They were interpolated to 4×4×4 wavevectors, with the long-ranged forces of the Born charges. A mode's diffusivity sums its couplings to the others by the heat flux, and we gave that sum's delta function a Gaussian's standard deviation of 0.28 meV, which is four spacings of the lower half of the modes. The modes have Bose–Einstein statistics, and the structure is frozen at every temperature. Anharmonicity, the long free paths of sound waves, any electrons' heat and a film's interfaces are left out.", "known_error": "It usually reads low, and it failed its check on changes. For about 35 chalcogenide glasses and films at room temperature, it gave a median of about 0.75 of the measured value, and 0.6 to 1.15 for eight in ten. Most bulk selenides read about 0.7, as did Ge₂Sb₂Te₅, the best-measured film, while one laboratory's films and two Te-rich glasses mostly read high. It followed the changes among bulk Ge–Ga–Se glasses, but among like tellurides it did worse than assuming none. Other temperatures are unchecked, and many such glasses soften or crystallise below 600 K.", "at_300_k_w_per_m_k": 0.129, "along_x_y_and_z_at_300_k_w_per_m_k": [0.129, 0.128, 0.129], "by_temperature_w_per_m_k": {"100 K": 0.121, "150 K": 0.126, "200 K": 0.127, "250 K": 0.128, "300 K": 0.129, "400 K": 0.129, "500 K": 0.129, "600 K": 0.13}}, "dielectric_response": {"method": "Perturbation theory in r²SCAN+rVV10 by our DFT code, on one shifted k-point, with the ions' part from the harmonic modes at Γ. One soft mode can dominate that part in a cell.", "known_error": "These weren't checked against measurements, and defect levels in a quenched cell's gap can inflate them. In 99 chalcogenide cells the electronic constant was a median 6% above that of a method in VASP, and the static one 9%. In this cell, the program warned that the k-points may be too few for this response.", "electronic_dielectric_constant": 14.5, "static_dielectric_constant": 32.3, "mean_born_charges_e": {"In": 3.02, "Se": -2.1, "Te": -0.41}}, "run_times": ["r²SCAN+rVV10 relaxation, perturbation theory with a field and Allen–Feldman sums in our DFT code (100 atoms): 3,173 s on 16 vCPUs (AMD EPYC)."]}